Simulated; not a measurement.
{"formula": "Rb3Ba2RuO6", "space_group": "C2/m", "property": "refractive index and optical absorption", "method": {"name": "r²SCAN by independent particles, moved to HSE06's gap, without excitons, local fields, phonons or spin–orbit coupling", "program": "dft", "known_error": "We have no test on magnets, and in our tests on 54 other crystals with direct gaps over 1.2 eV, it missed the refractive index measured below the gap by 3% on average."}, "notes": ["In a magnet one shift for all transitions is crude, and those within an ion's own shell, which colour many such crystals, are missing.", "The onsets share the error of HSE06's gap. In our one test on a magnet of a 4d or 5d metal HSE06's gap was about 2 eV wider than the measured one, and in 44 magnetic insulators of 3d metals it missed by 0.7 eV on average.", "The remaining notes are on the crystal's structure and ground state.", "r²SCAN can choose the wrong magnetic order, or give one to a crystal that really has none."], "caution": "The crystal's structure or ground state is in some doubt; see the notes after the results.", "structure": {"cell": {"a": 6.372, "b": 11.056, "c": 6.692, "beta": 108.41}, "sites": [["Rb", "2a", 0, 0, 0], ["Rb", "4g", 0, 0.3395, 0], ["Ba", "4h", 0, 0.1672, 0.5], ["Ru", "2d", 0, 0.5, 0.5], ["O", "4i", 0.2995, 0, 0.6812], ["O", "8j", 0.1902, 0.3704, 0.6811]], "relaxed_in": "r²SCAN", "starting_structure": "a calculated one from the Alexandria database"}, "values": {"refractive_index_at_long_wavelengths": 2.01, "electronic_permittivity": 4.06, "refractive_index_at_589_nm": 2.11, "refractive_index_at_589_nm_by_polarisation": {"nearly perpendicular to the ab plane": 2.06, "at 9° from a": 2.13, "along b": 2.14}, "birefringence_at_long_wavelengths": 0.061, "birefringence_at_589_nm": 0.076, "abbe_number": 11, "onset_of_direct_absorption_at_1_per_μm_eV": 3.0, "onset_above_band_gap_eV": 0.09, "onset_of_direct_absorption_at_10_per_μm_eV": 3.07, "direct_absorption_at_589_nm_per_μm": 0, "efficiency_of_an_ideal_solar_cell_0.5_μm_thick_by_direct_absorption_percent": 3.3}, "ground_state": {"method": "r²SCAN", "program": "dft", "energy_above_hull_meV_per_atom": 20, "magnetic_order": "antiferromagnetic"}, "notes_on_the_results": {"notes": ["Every transition is moved up by 1.26 eV, which makes the least direct gap 2.92 eV, as in HSE06. That is also its band gap, to within 0.02 eV.", "The transition across r²SCAN's least direct gap is forbidden or nearly so: its Kane energy 2|p|²/m is under 0.01 eV. The first transition at that point whose mean Kane energy is 1 eV or more lies 1.15 eV higher.", "The polarisations' onsets lie close together: their spread, from where one reaches 1 per μm to where all do, is 0.04 eV.", "Up to 10 eV, the mean ε₂, smoothed by 0.1 eV, has peaks of 1.6 at 3.1 eV, 4.3 at 4.1 eV, 4.4 at 6.0 eV and 4.0 at 7.5 eV.", "Sunlight (AM1.5G) offers 2.4 mA/cm² above the band gap of 2.91 eV, of which a film 500 nm thick on a mirror, with no reflection at its front, absorbs 1.4. With only the radiative loss of a perfect absorber with that gap, a film's efficiency would be 3.3%.", "The remaining notes are on the crystal's structure and ground state.", "Without a U, the gap in r²SCAN of a compound with moments on an open d shell can be several times too narrow.", "The ground state leaves out spin–orbit coupling, which is strong on Ru, and can change or remove the moments, and with them the order and any gap."]}, "run_times": {"this_property": ["HSE06 single point with band energies (24 atoms, 24 k-points, bands at 5 k-points, spin-polarised): 1.7 min on 16 vCPUs (Intel Xeon).", "r²SCAN single point with independent-particle optics (24 atoms, 96 k-points, 48-point k-mesh for the optics, 217 bands, k·p interpolation between the k-points, spin-polarised): 85 s on 16 vCPUs (Intel Xeon).", "r²SCAN single point with independent-particle optics (24 atoms, 96 k-points, 1 k-point for the optics, 68 empty bands, spin-polarised): 49 s on 16 vCPUs (Intel Xeon).", "Together these used 63 vCPU-minutes."]}}